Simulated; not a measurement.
{"formula": "NaLi3ZnTeO6", "space_group": "C2", "property": "Bader charges", "method": {"name": "r²SCAN, with Bader's analysis of the density", "program": "our DFT code", "known_error": "In our tests on over 100 crystals, our DFT code's and VASP's mean charges of an element differed by 0.01 e in the median, and by about 0.3 e at most, in perchlorates, where our DFT code's match a calculation with all the electrons."}, "notes": ["A Bader charge is not an oxidation state: in a salt it's usually smaller, and in an alloy it also counts how the atoms share the space.", "Our own script averages the atoms' charges, and gives any maximum of the density on a bond between two like atoms of a non-metal or metalloid to those atoms.", "The values leave out spin–orbit coupling.", "The remaining notes are on the crystal's structure and ground state.", "The gap in r²SCAN is typically 20 to 30% too narrow, by our tests."], "values": {"mean_charges_e": {"Na": 0.87, "Li": 0.91, "Zn": 1.34, "Te": 3.37, "O": -1.38}, "mean_basin_volumes_Å3": {"Na": 7.0, "Li": 3.2, "Zn": 8.9, "Te": 8.4, "O": 14.2}}, "structure": {"cell": {"a": 5.232, "b": 9.129, "c": 5.312, "beta": 109.96}, "sites": [["Na", "2a", 0, 0, 0], ["Li", "2a", 0, 0.3331, 0], ["Li", "2a", 0, 0.6809, 0], ["Li", "2b", 0, 0.8485, 0.5], ["Zn", "2b", 0, 0.5194, 0.5], ["Te", "2b", 0, 0.1861, 0.5], ["O", "4c", 0.2193, 0.3359, 0.731], ["O", "4c", 0.231, 0.1879, 0.2826], ["O", "4c", 0.2397, 0.037, 0.7182]], "relaxed_in": "r²SCAN", "starting_structure": "a calculated one from the Open Quantum Materials Database"}, "ground_state": {"method": "r²SCAN", "program": "our DFT code", "energy_above_hull_meV_per_atom": 6, "magnetic_order": "none"}, "run_times": {"this_property": ["Our DFT code, r²SCAN single point with Bader charges (12 atoms, 288 k-points): 20 s on 4 vCPUs (Intel Xeon)."]}}